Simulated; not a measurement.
{"formula": "Ti5MnFe4", "space_group": "P4/mmm", "property": "Bader charges", "method": {"name": "r²SCAN, with Bader's analysis of the density", "program": "our DFT code", "known_error": "In our tests on over 100 crystals, our DFT code's and VASP's mean charges of an element differed by 0.01 e in the median, and by about 0.3 e at most, in perchlorates, where our DFT code's match a calculation with all the electrons."}, "notes": ["Sites are numbered by element in the order of the structure's list, and are given only where an element's atoms differ by 0.05 e or more.", "A Bader charge is not an oxidation state: in a salt it's usually smaller, and in an alloy it also counts how the atoms share the space.", "Our own script averages the atoms' charges, and gives any maximum of the density on a bond between two like atoms of a non-metal or metalloid to those atoms.", "Electrons between the atoms, as in an electride, count as an atom's unless the density has a maximum there.", "The remaining notes are on the crystal's structure and ground state.", "r²SCAN puts the magnetic metals Cr, Fe and Co too low in energy beside many of their compounds, so one that has been made can seem unstable, most of all where that element is among its competing phases.", "r²SCAN can give a metal moments that are too large, or that the real one lacks, and can choose the wrong order."], "caution": "The crystal's structure or ground state is in some doubt; see the notes after the results.", "values": {"mean_charges_e": {"Ti": 1.27, "Mn": -1.15, "Fe": -1.3}, "charges_of_unlike_sites_e": {"Ti1": 1.31, "Ti2": 1.3, "Ti3": 1.23}, "mean_basin_volumes_Å3": {"Ti": 9.5, "Mn": 16.0, "Fe": 16.1}}, "structure": {"cell": {"a": 2.942, "c": 14.763}, "sites": [["Ti", "1a", 0, 0, 0], ["Ti", "2g", 0, 0, 0.1996], ["Ti", "2g", 0, 0, 0.3992], ["Mn", "1d", 0.5, 0.5, 0.5], ["Fe", "2h", 0.5, 0.5, 0.099], ["Fe", "2h", 0.5, 0.5, 0.297]], "relaxed_in": "r²SCAN", "starting_structure": "a calculated one from the Open Quantum Materials Database"}, "ground_state": {"method": "r²SCAN", "program": "our DFT code", "energy_above_hull_meV_per_atom": 7, "magnetic_order": "ferromagnetic", "kind_of_order_is_decided_in_this_method": false}, "notes_on_the_results": {"notes": ["The remaining notes are on the crystal's structure and ground state.", "The magnetic order is undecided, since the lowest states are too close to rank with confidence."]}, "run_times": {"this_property": ["Our DFT code, r²SCAN single point with Bader charges (10 atoms, 676 k-points, spin-polarised): 81 s on 4 vCPUs (AMD EPYC)."]}}